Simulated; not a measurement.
{"formula": "MgFe3O(PO4)3", "space_group": "P2_1/m", "property": "relaxed structure and formation energy", "method": {"name": "r²SCAN+U (U = 2.5 eV on Fe)", "program": "dft", "known_error": "On oxides and halides with a U in our tests, it missed measured formation enthalpies by 0.03 eV per atom and volumes by 1% on average. Its competing phases and elements may have used any of our builds. Put on one zero, their energies agreed within 0.13 meV per atom in nine of ten, but about one magnetic run in fifty ended in another state."}, "notes": ["A learned potential took the relaxation's first steps, and DFT finished it. No distortion of lower symmetry was looked for, except any that an order of spins or orbitals brings, so the crystal may be unstable against one.", "The hull is built from a list of measured and predicted phases of these elements, in the same method. Most of those were relaxed by a learned potential and then loosely by DFT, which in a few left the potential's cell as it was.", "The energies of the metals with a U, and of O₂, F₂ and Cl₂, each have a shift that is fitted to measured formation enthalpies.", "A label such as Fe1 counts that element's sites, in the structure's order.", "The formation energy is relative to hcp Mg, Fe's fitted energy, black P (measured enthalpies usually start from red P or else from white P, which lies higher) and O₂'s fitted energy.", "In our tests on oxides, the gap in r²SCAN with a U missed measured ones by 0.5 eV on average, and was about as often too wide as too narrow.", "r²SCAN+U can choose the wrong magnetic order, or give one to a crystal that really has none."], "structure": {"cell": {"a": 7.54, "b": 6.294, "c": 9.912, "beta": 100.49}, "sites": [["Mg", "2e", 0.3651, 0.25, 0.8128], ["Fe", "2a", 0, 0, 0], ["Fe", "2e", 0.3493, 0.25, 0.2107], ["Fe", "2e", 0.7854, 0.25, 0.427], ["P", "2e", 0.2196, 0.25, 0.5043], ["P", "2e", 0.6759, 0.25, 0.1046], ["P", "2e", 0.728, 0.25, 0.7573], ["O", "2e", 0.0306, 0.25, 0.4158], ["O", "2e", 0.122, 0.25, 0.099], ["O", "2e", 0.3553, 0.25, 0.4077], ["O", "2e", 0.4896, 0.25, 0.0139], ["O", "2e", 0.6251, 0.25, 0.2494], ["O", "2e", 0.7773, 0.25, 0.6163], ["O", "2e", 0.9062, 0.25, 0.8655], ["O", "4f", 0.2158, 0.5445, 0.9054], ["O", "4f", 0.2498, 0.0619, 0.6057], ["O", "4f", 0.3904, 0.5622, 0.2167]], "relaxed_in": "r²SCAN+U (U = 2.5 eV on Fe)", "before_relaxation": {"source": "a calculated one from the Materials Project", "space_group": "P2_1/m", "cell": {"a": 7.646, "b": 6.341, "c": 10.125, "beta": 100.21}, "sites": [["Mg", "2e", 0.3737, 0.25, 0.8224], ["Fe", "2a", 0, 0, 0], ["Fe", "2e", 0.3535, 0.25, 0.208], ["Fe", "2e", 0.783, 0.25, 0.4326], ["P", "2e", 0.2161, 0.25, 0.4987], ["P", "2e", 0.6803, 0.25, 0.11], ["P", "2e", 0.7266, 0.25, 0.7597], ["O", "2e", 0.0255, 0.25, 0.4162], ["O", "2e", 0.1218, 0.25, 0.0962], ["O", "2e", 0.3462, 0.25, 0.3991], ["O", "2e", 0.4936, 0.25, 0.0212], ["O", "2e", 0.6289, 0.25, 0.2522], ["O", "2e", 0.7783, 0.25, 0.622], ["O", "2e", 0.9011, 0.25, 0.8688], ["O", "4f", 0.2147, 0.5422, 0.9017], ["O", "4f", 0.2516, 0.0604, 0.597], ["O", "4f", 0.3928, 0.5628, 0.2141]]}}, "values": {"formation_energy_eV_per_atom": -2.285, "energy_above_hull_meV_per_atom": 34, "band_gap_eV": 2.29, "gap_is_direct": false, "least_direct_gap_eV": 2.46, "density_g_per_cm3": 3.54, "volume_Å3_per_atom": 11.57, "magnetic_order": "ferrimagnetic", "kind_of_order_is_decided_in_this_method": true, "net_moment_μB_per_formula_unit": 5.0, "dimensions_of_bonding": 3, "is_polar": false, "nearest_neighbours_Å": {"P–O": 1.51, "Fe–O": 1.86, "Mg–O": 2.04}, "neighbours": {"Mg": "7 O at 2.04 to 2.43 Å", "Fe1": "6 O (2 at 1.99, 2 at 2.04 and 2 at 2.10 Å) [FeO₆ octahedron, angles 78 to 102°]", "Fe2": "6 O (5 at 1.86 to 2.04 and 1 at 2.38 Å) [FeO₆ octahedron, uneven bonds, angles 64 to 117°]", "Fe3": "5 O at 1.87 to 2.00 Å", "P1, P2 and P3": "4 O at 1.51 to 1.56 Å", "O1, O3 and O6": "1 P at 1.51 to 1.53 Å and 1 Fe at 1.87 to 1.95 Å (P–O–Fe 137 to 168°)", "O2": "3 Fe (1 at 1.86 and 2 at 1.99 Å)", "O4": "1 P at 1.52 Å, 1 Mg at 2.04 Å and 1 Fe at 2.38 Å", "O5 and O7": "1 P at 1.55 to 1.56 Å and 2 Fe at 1.95 to 2.10 Å", "O8, O9 and O10": "1 P at 1.53 to 1.54 Å, 1 Fe at 1.99 to 2.04 Å (P–O–Fe 128 to 132°) and 1 Mg at 2.25 to 2.43 Å"}, "shortest_distances_of_other_pairs_Å": {"Fe–Fe": 3.15, "Mg–Fe": 3.84}, "lowest_mixture_of_other_formulas": [{"formula": "FePO4", "space_group": "P-1", "share_of_atoms": 0.6, "formation_energy_eV_per_atom": -2.197, "structure_is_from": "the Materials Project"}, {"formula": "Mg2P2O7", "space_group": "P2_1/c", "share_of_atoms": 0.275, "formation_energy_eV_per_atom": -2.866, "structure_is_from": "the Materials Project"}, {"formula": "Fe2O3", "space_group": "R-3c", "share_of_atoms": 0.125, "formation_energy_eV_per_atom": -1.703, "structure_is_from": "the Materials Project"}], "energy_above_that_mixture_meV_per_atom": 34}, "notes_on_the_results": {"notes": ["Through its 7 O, Mg shares edges with 2 P, and corners with 7 Fe and 3 P. Through its 6 O, Fe1 shares edges with 2 Fe, and corners with 2 Mg, 2 Fe (Fe–O–Fe 126°) and 4 P. Through its 6 O, Fe2 shares an edge with 1 P, and corners with 3 Mg, 3 Fe (Fe–O–Fe 126 to 128°) and 3 P. Through its 5 O, Fe3 shares corners with 2 Mg, 1 Fe (Fe–O–Fe 128°) and 5 P. Through its 4 O, P1 shares an edge with 1 Mg, and corners with 4 Fe. Through its 4 O, P2 shares an edge with 1 Fe, and corners with 3 Mg and 3 Fe. Through its 4 O, P3 shares an edge with 1 Mg, and corners with 5 Fe.", "The FePO₄ in the mixture lies 17 meV per atom below a measured form, which is in space group P3_121 (COD 1518115).", "No other structure of this formula was found to lie lower.", "Occupations of the d shells' natural orbitals, out of 1 for each spin, with U = 2.5 eV on Fe: Fe1, majority 1.00 × 2, 0.99 × 3 and minority 0.28, 0.20, 0.12, 0.07, 0.06; Fe2, majority 1.00, 0.99 × 4 and minority 0.25, 0.20, 0.13, 0.11, 0.07; Fe3, majority 0.99 × 5 and minority 0.23, 0.18, 0.13, 0.11, 0.08.", "The band gap runs from the top of the valence bands at the zone-boundary point k = (0.5, 0, −0.5) in the majority spin to the bottom of the conduction bands at the zone-boundary point k = (0, 0, 0.5) in the other. The least direct gap within one spin lies at the zone-boundary point k = (0, 0, 0.5). Here k is in the reciprocal axes of the conventional cell."]}, "run_times": {"relaxation_and_ground_state": ["The learned potential PET-OMat, first guess at the structure, which DFT may not use (40 atoms): 12 s on 4 vCPUs (AMD EPYC).", "r²SCAN+U single point, 43 runs (spin-polarised): from 11 s (40 atoms, 18 k-points, light settings) to 59 s (80 atoms, 12 k-points, light settings) on 16 vCPUs (AMD EPYC), summing to 14 min.", "r²SCAN+U relaxation, 3 runs (spin-polarised): from 18 s (40 atoms, 18 k-points, 5 steps) to 36 s (80 atoms, 12 k-points, 5 steps) on 16 vCPUs (AMD EPYC), summing to 83 s.", "r²SCAN+U single point (40 atoms, 18 k-points, light settings): 47 s on 4 vCPUs (AMD EPYC).", "r²SCAN+U single point with band energies, 2 runs (40 atoms, 96 k-points, spin-polarised): 43 s (bands at 21 k-points) and 76 s (bands at 76 k-points) on 16 vCPUs (AMD EPYC).", "Together these used 4.7 vCPU-hours."]}}